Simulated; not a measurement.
{"formula": "MgZnSe2", "space_group": "Cm", "property": "spin–orbit splittings at the band edges", "method": {"name": "r²SCAN with spin–orbit coupling", "program": "dft", "known_error": "In our tests on 11 semiconductors with no atom heavier than tellurium, r²SCAN's split-off energies were typically 5% under the measured ones (in Carrier and Wei, arXiv:cond-mat/0403409), while its gaps are usually too narrow, and its spin splittings have had only one test against measurement (Sakano et al., arXiv:1205.3005)."}, "notes": ["The bands, and so the gap, were made self-consistent with spin–orbit coupling, with no atom moved.", "The remaining notes are on the crystal's structure and ground state.", "The gap in r²SCAN+rVV10 is typically 20 to 30% too narrow, by our tests."], "structure": {"cell": {"a": 13.559, "b": 4.079, "c": 7.104, "beta": 99.85}, "sites": [["Mg", "2a", 0, 0, 0], ["Mg", "2a", 0.2462, 0, 0.7406], ["Zn", "2a", 0.4946, 0, 0.492], ["Zn", "2a", 0.7485, 0, 0.2498], ["Se", "2a", 0.1914, 0, 0.0687], ["Se", "2a", 0.4372, 0, 0.8004], ["Se", "2a", 0.6782, 0, 0.5455], ["Se", "2a", 0.9321, 0, 0.3162]], "relaxed_in": "r²SCAN+rVV10", "starting_structure": "a calculated one from the Alexandria database"}, "values": {"r²SCAN_gap_without_the_coupling_eV": 2.56, "r²SCAN_gap_with_the_coupling_eV": 2.44, "valence_top_at": "Γ", "conduction_bottom_at": "Γ", "valence_split_off_energy_eV": 0.37, "valence_spin_splitting_meV": 0, "valence_spin_splitting_coefficient_α_eV_Å": "under 0.05", "conduction_spin_splitting_meV": 0, "conduction_spin_splitting_coefficient_α_eV_Å": "under 0.05"}, "ground_state": {"method": "r²SCAN+rVV10", "program": "dft", "energy_above_hull_meV_per_atom": 26, "magnetic_order": "none"}, "notes_on_the_results": {"notes": ["Without the coupling, the valence edge at Γ has three levels within 27 meV. With it, the second pair of levels there lies 15 meV lower than the first, and the third 377 meV lower. That fits one threefold level which the crystal field has split, with a split-off energy of 369 meV, though the levels' orbitals weren't examined.", "Without the coupling, the conduction edge isn't a threefold level that lies clear of the other bands, so it gets no split-off energy.", "Spins at the valence edge: the band's two branches lie within 1 meV of each other. Near Γ they have no splitting that is linear in k, or one with a coefficient under 0.05 eV Å.", "Spins at the conduction edge: the band's two branches lie within 1 meV of each other. Near Γ they have no splitting that is linear in k, or one with a coefficient under 0.05 eV Å."]}, "run_times": {"this_property": ["r²SCAN single point, 2 runs (8 atoms): 7 s (60 k-points) and 17 s (225 k-points) on 4 vCPUs (AMD EPYC).", "r²SCAN single point with band energies, 2 runs (8 atoms, 60 k-points): 9 s (bands at 5 k-points) and 27 s (bands at 108 k-points) on 4 vCPUs (AMD EPYC).", "r²SCAN+SOC single point with band energies (8 atoms, 60 k-points, with a search for the band edges): 1.7 min on 16 vCPUs (AMD EPYC).", "Together these used 31 vCPU-minutes."]}}